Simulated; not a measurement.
{"formula": "FeAlF6", "space_group": "R-3", "property": "effective masses", "method": {"name": "r²SCAN+U without spin–orbit coupling or phonons, as the bare bands' conductivity masses, averaged over each edge's carriers at 300 K", "program": "The DFT code and BoltzTraP2 26.3.1"}, "notes": ["A carrier's mass is the harmonic mean over directions.", "The distance to the next band is the least at one k-point, among the states within 0.1 eV of the edge.", "The moments are held in their order, which a real crystal may have lost at 300 K. Another order, even of nearly the same energy, can halve or double a heavy mass.", "Values are capped at 50 mₑ. A heavier mass is only rough, and the interpolation's noise can make it far too light.", "These masses can depend strongly on the U, and with the same U two codes differed by a quarter in one of our tests. Real carriers in such a crystal may hop as small polarons, which are left out.", "The remaining notes are on the crystal's structure and ground state.", "In our tests on five chlorides and bromides, the gap in r²SCAN with a U was up to 1.5 eV too narrow. We have tested no fluoride, whose gap may be several eV too narrow.", "r²SCAN+U can choose the wrong magnetic order, or give one to a crystal that really has none."], "caution": "Some of these results are doubtful; see the notes after them.", "values": {"electron_mass_mₑ": "over 50", "electron_masses_by_direction_mₑ": {"in the ab plane": "over 50", "along c": "over 50"}, "electron_density_of_states_mass_mₑ": "over 50", "distance_to_the_next_conduction_band_of_its_spin_eV": 0.0, "hole_mass_mₑ": 43, "hole_masses_by_direction_mₑ": {"in the ab plane": 38, "along c": "over 50"}, "hole_density_of_states_mass_mₑ": 34, "effective_density_of_valence_states_at_300_K_per_cm3": 4.9e+21, "distance_to_the_next_valence_band_of_its_spin_eV": 0.0}, "structure": {"cell": {"a": 4.987, "c": 12.973}, "sites": [["Fe", "3a", 0, 0, 0], ["Al", "3b", 0, 0, 0.5], ["F", "18f", 0.013, 0.4046, 0.247]], "relaxed_in": "r²SCAN+U (U = 2.5 eV on Fe)", "starting_structure": "a calculated one from the Alexandria database"}, "ground_state": {"method": "r²SCAN+U", "program": "dft", "energy_above_hull_meV_per_atom": 13, "magnetic_order": "antiferromagnetic"}, "notes_on_the_results": {"notes": ["Electrons: 76 mₑ in the ab plane and 15000 along c, with a harmonic mean of 110. Their density-of-states mass, with all bands and valleys, is 50 mₑ. At the edge's own wavevector, the next band of its spin lies 0.05 eV higher. Among the states within 0.1 eV of the edge, that vertical distance falls to zero.", "Holes: 38.5 mₑ in the ab plane and 55 along c, with a harmonic mean of 42.9. Their density-of-states mass, with all bands and valleys, is 33.8 mₑ. At the edge's own wavevector, the next band of its spin lies 0.12 eV lower. Among the states within 0.1 eV of the edge, that vertical distance falls to zero.", "The magnetic cell is twice as large as the crystal's primitive cell. That folds the bands, so the next band can be the same one, brought from another wavevector.", "The interpolation failed our checks on a uniform k-mesh of 338 points, so these masses are from one of 864, with any finer points near the band edges."], "on_the_method": {"known_error": "We have no test on magnets or on bands as narrow as its electrons' and holes', whose masses depend strongly on the functional and the U, and whose real carriers often hop as small polarons."}}, "run_times": {"this_property": ["r²SCAN+U single point with band energies, 9 runs (16 atoms, 256 k-points, spin-polarised): from 9 s (bands at 1 k-point) to 31 s (bands at 320 k-points) on 16 vCPUs (AMD EPYC), summing to 3.2 min.", "BoltzTraP2, band interpolation and Boltzmann transport, 2 runs (16 atoms, 18 bands): 8 s (75 irreducible k-points) and 11 s (277 irreducible k-points) on 4 vCPUs (AMD EPYC).", "Together these used 53 vCPU-minutes."]}}